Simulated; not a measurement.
{"formula": "Zr(HPO4)2·H2O", "space_group": "P2_1/c", "property": "refractive index and optical absorption", "method": {"name": "r²SCAN+rVV10 by independent particles, moved to HSE06's gap, without excitons, local fields, phonons or spin–orbit coupling", "program": "dft", "known_error": "In our tests on 54 crystals with direct gaps over 1.2 eV, it missed the refractive index measured below the gap by 3% on average, while Abbe numbers were about a quarter too high, and absorption near the edge was often only half the measured."}, "notes": ["Local fields would lower the index and the absorption most for light polarised perpendicular to its layers. In our tests on four layered semiconductors, that index less the one within the layers was 0.2 to 0.6 too high, so a large birefringence may be half the real one, and a small one many times too small or of the wrong sign.", "The onsets share the error of HSE06's gap. In our tests on 19 crystals other than halides to which it gave over 6 eV, HSE06 missed the measured gap, mostly an edge of absorption, by 0.65 eV on average, and was usually too narrow.", "The remaining notes are on the crystal's structure and ground state.", "The gap in r²SCAN+rVV10 is typically 20 to 30% too narrow, by our tests."], "caution": "The crystal's structure or ground state is in some doubt; see the notes after the results.", "values": {"refractive_index_at_long_wavelengths": 1.63, "electronic_permittivity": 2.67, "refractive_index_at_589_nm": 1.65, "refractive_index_at_589_nm_by_polarisation": {"perpendicular to the ab plane": 1.63, "along a": 1.66, "along b": 1.66}, "birefringence_at_long_wavelengths": 0.027, "birefringence_at_589_nm": 0.029, "abbe_number": 58, "onset_of_direct_absorption_at_1_per_μm_eV": 6.9, "onset_above_band_gap_eV": 0.06, "onset_of_direct_absorption_at_10_per_μm_eV": 7.01, "direct_absorption_at_589_nm_per_μm": 0, "efficiency_of_an_ideal_solar_cell_0.5_μm_thick_by_direct_absorption_percent": 0.0}, "structure": {"cell": {"a": 8.9, "b": 5.168, "c": 16.02, "beta": 111.43}, "sites": [["Zr", "4e", 0.24, 0.2455, 0.487], ["H", "4e", 0.1635, 0.0747, 0.2412], ["H", "4e", 0.2012, 0.6153, 0.2521], ["H", "4e", 0.3114, 0.7207, 0.831], ["H", "4e", 0.4251, 0.7374, 0.7307], ["P", "4e", -0.0044, 0.7452, 0.3827], ["P", "4e", 0.4718, 0.7393, 0.6067], ["O", "4e", 0.0504, 0.0251, 0.4017], ["O", "4e", 0.1025, 0.238, 0.2211], ["O", "4e", 0.1149, 0.1637, 0.0686], ["O", "4e", 0.1405, 0.5631, 0.406], ["O", "4e", 0.2642, 0.7258, 0.766], ["O", "4e", 0.3274, 0.5835, 0.0625], ["O", "4e", 0.3785, 0.1633, 0.4091], ["O", "4e", 0.4324, 0.038, 0.0723], ["O", "4e", 0.482, 0.2466, 0.7896]], "relaxed_in": "r²SCAN+rVV10", "starting_structure": "a calculated one from the Materials Project"}, "ground_state": {"method": "r²SCAN+rVV10", "program": "dft", "energy_above_hull_meV_per_atom": 0, "magnetic_order": "none"}, "notes_on_the_results": {"notes": ["Every transition is moved up by 1.28 eV, which makes the least direct gap 6.90 eV, as in HSE06. The band gap in HSE06 is 6.84 eV, and without phonons nothing is absorbed between the two.", "The transition across r²SCAN+rVV10's least direct gap, at Γ, is weak: its Kane energy 2|p|²/m is 0.16 eV, as a mean over polarisations. Several states lie at each end, and the Kane energy is summed over those at one end. The first transition at that point whose mean Kane energy is 1 eV or more lies 0.21 eV higher.", "The polarisations' onsets lie close together: their spread, from where one reaches 1 per μm to where all do, is 0.03 eV.", "Up to 14 eV, the mean ε₂, smoothed by 0.1 eV, has peaks of 3.7 at 7.4 eV, 1.3 at 8.8 eV, 1.9 at 10.5 eV and 3.0 at 12.1 eV.", "The remaining notes are on the crystal's structure and ground state.", "Learned potentials relaxed some other structures of this formula and put them higher, and DFT didn't calculate them, so one may still be lower."]}, "run_times": {"this_property": ["HSE06 single point with band energies (64 atoms, 8 k-points, bands at 4 k-points): 52 s on 16 vCPUs (AMD EPYC).", "r²SCAN+rVV10 single point with independent-particle optics (64 atoms, 30 k-points, 351 bands, k·p interpolation between the k-points): 71 s on 16 vCPUs (AMD EPYC).", "r²SCAN+rVV10 single point with independent-particle optics (64 atoms, 30 k-points, 1 k-point for the optics, 135 empty bands): 43 s on 16 vCPUs (AMD EPYC).", "Together these used 44 vCPU-minutes."]}}